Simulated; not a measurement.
{"formula": "BaBi2S4", "space_group": "Cmcm", "property": "band gap under pressure", "method": {"name": "r²SCAN+rVV10, from cells of slightly less and more volume with the shape and atoms relaxed, at 0 K", "program": "dft", "known_error": "In our tests of r²SCAN on nine mostly stiff crystals without moments, the gap's dE/d ln V was on average 1.0 eV from the measured one and its dE/dP 7 meV per GPa, though a soft crystal's error per GPa can be many times that."}, "notes": ["The remaining notes are on the crystal's structure and ground state.", "The ground state's two gaps alone don't show whether spin–orbit coupling has inverted the bands.", "Without spin–orbit coupling, the gap in r²SCAN+rVV10 of a compound of Pb, Bi or Po can be far wider than the real one, as it is in PbTe and Bi₂Te₃.", "With spin–orbit coupling a gap in r²SCAN+rVV10 is usually too narrow, unless the bands are inverted, so it needn't be nearer the real one than the gap without."], "caution": "Some of these results are doubtful; see the notes after them.", "values": {"gap_slope_with_pressure_meV_per_GPa": -26.0, "gap_slope_with_log_volume_eV": 1.57, "least_direct_gap_slope_with_log_volume_eV": 1.57, "hydrostatic_bulk_modulus_GPa": 60.5}, "structure": {"cell": {"a": 4.101, "b": 13.447, "c": 13.808}, "sites": [["Ba", "4c", 0, 0.112, 0.25], ["Bi", "8f", 0, 0.3659, 0.0696], ["S", "4a", 0, 0, 0], ["S", "4c", 0, 0.4428, 0.25], ["S", "8f", 0, 0.2674, 0.6142]], "relaxed_in": "r²SCAN+rVV10", "starting_structure": "a calculated one from the Alexandria database"}, "ground_state": {"method": "r²SCAN+rVV10", "program": "dft", "energy_above_hull_meV_per_atom": 32, "band_gap_eV": 1.17, "band_gap_with_spin_orbit_eV": 0.51, "magnetic_order": "none"}, "notes_on_the_results": {"notes": ["With 2% less and more volume (steps of 0.02 in ln V), and the shape and atoms relaxed, the pressure changes by +1.26 and −1.16 GPa, which is a bulk modulus of 60.5 GPa. Each 1% of volume changes a by 0.29%, b by 0.35% and c by 0.37%.", "The r²SCAN+rVV10 gap changes by −34 meV when squeezed and by +29 meV when stretched, so dE/d ln V is 1.57 eV and dE/dP is −26.0 meV per GPa.", "The gap stays direct, so the least direct gap has nearly the same slope.", "Spin–orbit coupling more than halves the gap in r²SCAN+rVV10, so these values, which leave it out, may be far off.", "The remaining notes are on the crystal's structure and ground state.", "The crystal lies 32 meV per atom above another structure of this formula, one from the Materials Project in space group P-6."]}, "run_times": {"this_property": ["r²SCAN+rVV10 relaxation in a fixed cell, 8 runs (14 atoms, 96 k-points): from 13 s (3 steps) to 21 s (5 steps) on 16 vCPUs (AMD EPYC), summing to 2.1 min.", "r²SCAN+rVV10 single point with band energies, 3 runs (14 atoms, 24 k-points, bands at 31 k-points): 4 to 8 s each on 16 vCPUs (AMD EPYC), summing to 18 s.", "Together these used 38 vCPU-minutes."]}}